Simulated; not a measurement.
{"formula": "CdO", "space_group": "Fm-3m", "property": "lattice thermal conductivity", "of": {"temperature_K": 600}, "method": {"name": "the phonons' Boltzmann equation with three-phonon, four-phonon and isotope scattering but none by electrons, and wave-like tunnelling between branches, on forces from r²SCAN", "program": "The DFT code, phono3py 4.13 and FourPhonon 1.3, with our own scripts for the force constants", "known_error": "In our tests near 300 K, some in PBEsol, crystals that were too anharmonic for this method or had imaginary modes came out at 0.3 to 4 times the measured value."}, "notes": ["In r²SCAN the crystal has no gap, or one of under 0.1 eV. Heat that electrons carry, which is most of a good metal's, is left out, and so is their scattering of phonons. In our test, InAs, InSb and black phosphorus, whose calculated gaps are under 0.1 eV, came within 13% of their measured conductivities. Cu, TiC and θ-TaN came within 15% of the lattice's part in published calculations that have that scattering, but W was 4 times as high. Al was about 2 to 3.5 times as high as published even without it.", "The supercells' electrons are smeared by 0.2 eV, which weakens any anomaly that comes from the Fermi surface.", "Wavevectors q are in the reciprocal axes of the conventional cell.", "The remaining notes are on the crystal's structure and ground state.", "The gap of an oxide of Zn, Cd, In or tetravalent Sn in r²SCAN is often half the real one."], "caution": "Some of these results are doubtful; see the notes after them.", "values": {"conductivity_W_per_m_K": null}, "structure": {"cell": {"a": 4.706}, "sites": [["Cd", "4a", 0, 0, 0], ["O", "4b", 0.5, 0.5, 0.5]], "relaxed_in": "r²SCAN", "starting_structure": "a measured one from the Crystallography Open Database"}, "ground_state": {"method": "r²SCAN", "program": "dft", "energy_above_hull_meV_per_atom": 0, "magnetic_order": "none"}, "notes_on_the_results": {"notes": ["The conductivity isn't settled at 600 K, since in displacements as large as thermal motion's the cubic forces are 30.4% of the harmonic ones, and we trust this perturbation theory only up to 30%. The fitted force constants give no imaginary phonon.", "Its phonons' widths are on average 12.9% of their frequencies, where we trust this perturbation theory only up to 8%. The solution itself came to 4.84 W/(m K), as a mean over directions. That and the figures below may be far off, and count as no values. In our tests, crystals that were too anharmonic mostly came out at 0.4 to 0.9 times their measured conductivities, but CuI at 4 times. The force constants were fitted to the forces in 72 randomly displaced supercells, without the long-range forces of Born charges, which need a gap.", "The heat capacity is 3.08 MJ/(m³ K). In displacements as large as classical thermal motion's, the cubic forces are 30% of the harmonic ones. The strongest bonds set that figure, which says little of a loosely held atom. Over all the modes, most of which carry little heat, the phonons' widths are on average 12.9% of their frequencies. Four-phonon collisions make 30% of the scattering of those that carry the heat.", "Half of the heat is carried by phonons below 60 cm⁻¹, and nine tenths below 171, in a spectrum that reaches 463. Half is carried by free paths of over 17 nm, in modes that hold 0.95% of the heat capacity. Half is carried by phonons that are faster than 2.4 km/s, and half by those that live longer than 5.9 ps. These medians follow whichever modes still carry the heat, so more scattering can raise them.", "By frequency, in steps of 50 cm⁻¹ from zero, the shares of the heat are 42, 28, 16, 5, 1 and 4%, with 4% above 300. By branch, counted from the lowest at each wavevector, they are 39, 21, 32, 3, 3 and 2%.", "These are the 8 modes with the largest shares of the heat on this mesh of 9,261 wavevectors, each with its number of equivalent wavevectors, its frequency, speed and lifetime, and their joint share: branch 3 at q = (1/21, 1/21, 1/21), ×8, 30 cm⁻¹, 5.1 km/s, 64 ps, 9.2%; branch 1 at q = (4/21, 2/21, 0), ×24, 37 cm⁻¹, 2.4 km/s, 83 ps, 5.0%; branch 1 at q = (2/21, 0, 0), ×6, 17 cm⁻¹, 2.4 km/s, 200 ps, 4.5%; branch 2 at q = (2/21, 0, 0), ×6, 17 cm⁻¹, 2.4 km/s, 200 ps, 4.5%; branch 1 at q = (2/21, 2/21, 0), ×12, 24 cm⁻¹, 2.5 km/s, 110 ps, 4.2%; branch 3 at q = (2/21, 2/21, 0), ×12, 49 cm⁻¹, 4.9 km/s, 13 ps, 1.9%; branch 2 at q = (4/21, 0, 0), ×6, 33 cm⁻¹, 2.3 km/s, 100 ps, 1.5%; branch 1 at q = (4/21, 0, 0), ×6, 33 cm⁻¹, 2.3 km/s, 100 ps, 1.5%. The modes nearest Γ also stand for the longer waves that the mesh misses, so their shares, and those of the lowest frequencies, depend on the mesh. The four-phonon rates are sampled at random, so the lifetime and share of a mode that is scattered mostly that way can be far off.", "It would be 59% higher without four-phonon scattering, 1% higher with one isotope of each element, and 1% lower by relaxation times, which treat every collision as resisting the flow. Tunnelling between modes gives 6% of it, or 0.27 W/(m K), which is left out of the shares of the heat above. Tunnelling isn't calculated again for any figure in grains, with one isotope or without four-phonon scattering. Our own correction for the longest sound waves, which phono3py's mesh samples poorly, gives 9% of the conductivity. In grains of 100 nm, whose walls scatter every phonon, it is 3.34 W/(m K), or 69% as much.", "At 600 K its phonons are strongly damped. Heat then also shifts their frequencies, which is left out, and can change the value by a third or more.", "A separate calculation of its harmonic spectrum, by frozen waves, found no imaginary mode at its own wavevectors.", "The remaining notes are on the crystal's structure and ground state.", "Learned potentials relaxed some other structures of this formula and put them higher, and DFT didn't calculate them, so one may still be lower."]}, "run_times": {"this_property": ["Drawing of randomly displaced supercells: 1 s on 4 vCPUs (AMD EPYC).", "r²SCAN single point, 72 runs: from 6 s (18 atoms, 90 k-points) to 62 s (30 atoms, 120 k-points) on 16 vCPUs, summing to 24 min.", "r²SCAN single point, 4 runs (18 atoms, 72 k-points): 35 to 52 s each on 4 vCPUs (AMD EPYC), summing to 3.0 min.", "phono3py and FourPhonon, phonon Boltzmann transport with three-phonon scattering and randomly sampled four-phonon processes, after a fit of force constants to given forces (2 atoms, 9,261 three-phonon q-points): 75 s on 16 vCPUs (AMD EPYC).", "Together these used 6.9 vCPU-hours."]}}